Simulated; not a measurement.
{"formula": "CuAg4Au5", "space_group": "P4/mmm", "property": "orbital make-up of the electronic states", "method": {"name": "r²SCAN, with Löwdin's projections of the states", "program": "our DFT code", "known_error": "In our tests on 61 crystals, our DFT code and VASP agreed within 0.05 eV on a centre and 1 point on a share nine times in ten, but another choice of orbitals often changes a share by 10 to 60% of itself, and typically moves a centre by 0.1 eV, or by 0.3 for an early metal's d and 0.7 for a metal's p."}, "notes": ["Our DFT code projects the states on free atoms' orbitals, made orthogonal by Löwdin's method, and our own script averages over energy, so counts and shares are approximate.", "A shell's centre is the mean energy of the middle 80% of its filled states, over all its element's atoms, and its marks are the means around their 10% and 90% points. Its count includes its share of the bonds, so a formally empty shell has one too.", "Energies are from the Fermi level, and states are counted down to −12 eV. A shell may have gaps between its marks, so its centre is a mean and needn't be a level. Weight in a distant band can pull a mark far out, and the centre too.", "Densities of states are of both spins, and are converged to about 5%, except beside narrow peaks and in dips. Those at the Fermi level are averaged over about 0.1 eV, so beside a steep edge they take in its tail.", "These states are calculated without spin–orbit coupling, which would split Au 5d."], "caution": "Some of these results are doubtful; see the notes after them.", "structure": {"cell": {"a": 2.888, "c": 20.134}, "sites": [["Cu", "1a", 0, 0, 0], ["Ag", "2g", 0, 0, 0.19], ["Ag", "2g", 0, 0, 0.3967], ["Au", "1d", 0.5, 0.5, 0.5], ["Au", "2h", 0.5, 0.5, 0.086], ["Au", "2h", 0.5, 0.5, 0.2933]], "relaxed_in": "r²SCAN", "starting_structure": "a calculated one from the Alexandria database"}, "values": {"filled_shells": {"Cu 3d": {"electrons_per_atom": 9.8, "centre_eV": -2.52, "lower_mark_eV": -4.6, "upper_mark_eV": -1.8}, "Ag 4d": {"electrons_per_atom": 9.9, "centre_eV": -4.66, "lower_mark_eV": -6.3, "upper_mark_eV": -3.0}, "Au 5d": {"electrons_per_atom": 9.8, "centre_eV": -4.47, "lower_mark_eV": -6.3, "upper_mark_eV": -2.6}}, "states_at_the_fermi_level_per_eV_per_atom": 0.26, "mean_states_per_eV_per_atom_in_ranges_from_the_fermi_level": {"−1.5 to 0 eV": 0.25, "−0.3 to 0 eV": 0.24, "0 to 0.3 eV": 0.27, "0 to 1.5 eV": 0.26}, "shares_at_the_fermi_level_percent": {"Au 5d": 15, "Ag 4d": 6, "Cu 3d": 4, "the rest": 75}, "states_at_the_fermi_level_per_eV_per_atom_of_its_element": {"Cu 3d": 0.1, "Ag 4d": 0.04, "Au 5d": 0.08}}, "ground_state": {"method": "r²SCAN", "program": "our DFT code", "energy_above_hull_meV_per_atom": 0, "magnetic_order": "none"}, "notes_on_the_results": {"notes": ["Within 1.5 eV of the Fermi level the density of states, per eV and atom and averaged over about 0.1 eV, is highest (0.29) at the lower end of that range. Within 1.5 eV of the Fermi level it is lowest (0.24) at −0.50 eV.", "The rest of the states lies in shells that aren't named, such as most elements' outer s, or in no orbital, as between the atoms. At the Fermi level it is so large that the named shells are a poor description. Most metals' empty p shells aren't projected on, so their neighbours' counts and shares take in part of that weight."]}, "run_times": {"this_property": ["Our DFT code, r²SCAN single point with density of states (10 atoms, 432 k-points, 2,116-point k-mesh for the density of states): 22 s on 16 vCPUs (AMD EPYC)."]}}